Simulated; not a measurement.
{"formula": "NbC", "space_group": "Fm-3m", "property": "a calculation that gave no result", "of": {"calculation": "a search for hops corrected by DFT", "settings": {"ion": "C", "by": "vacancy", "directions": 1}}, "method": {"name": "a search for hops corrected by DFT, for the crystal as relaxed in r²SCAN", "program": "UPET 0.3.1, and the DFT code"}, "structure": {"cell": {"a": 4.482}, "sites": [["Nb", "4a", 0, 0, 0], ["C", "4b", 0.5, 0.5, 0.5]], "relaxed_in": "r²SCAN", "starting_structure": "a measured one from the Crystallography Open Database"}, "ground_state": {"method": "r²SCAN", "program": "dft", "energy_above_hull_meV_per_atom": 5, "magnetic_order": "none"}, "notes_on_the_results": {"notes": ["No barrier is given for C by vacancies, since DFT didn't settle the vacancy in 10 steps from the learned potential's structure. The search ran in the learned potential PET-MAD, in a supercell of 54 atoms that repeats every 9.5 Å, with the crystal's lattice held. The vacancy is neutral, since the crystal is a metal. In PET-MAD the perfect supercell is slightly unstable: relaxed from small random shifts, its atoms end up to 0.09 Å from their sites, and its energy falls by 2.2 meV per atom, or 0.12 eV in all. The hops are those of the distorted supercell, with one of each kind standing for the rest. Energies are counted from the vacancy's lowest form, and the potential's values, with the same correction for the cell's size, are in brackets. Those come from structures that the potential relaxed and DFT didn't. The hop calculated in r²SCAN is one of 3.17 Å along ⟨110⟩, with its saddle at 3.33 eV (3.04). DFT's steps broke off before they had settled the lowest vacancy, so that energy is only the last step's, and is no result. The potential's own energies, on structures that it relaxed and DFT didn't, give 3.04 eV. Taken as they stand, DFT's give a path in all three directions at 3.33 eV, which includes −0.40 eV for the cell's size, from structures that the potential relaxed and DFT didn't. That figure comes from a run that broke down, so it is no result. In the supercell the potential has 3.44 eV for the saddle that limits its own easiest path, and on the same structures, with no atom moved, a second potential, PET-OMat, has 3.80 eV."]}, "run_times": {"this_calculation": ["The learned potential PET-MAD, relaxations and nudged elastic bands for a vacancy's hops (53 atoms, at least 1 path, minima and saddles relaxed again with 323 atoms): 4.2 min on 16 vCPUs (Intel Xeon).", "The learned potential PET-MAD, finite-difference Hessian to precondition DFT's steps, 2 runs (53 atoms): 34 to 39 s each on 4 vCPUs (Intel Xeon).", "r²SCAN single point, 16 runs (53 atoms, 5×5×5 k-mesh): 39 s to 1.7 min each on 16 vCPUs (AMD EPYC), summing to 17 min.", "Together these used 5.6 vCPU-hours."]}}